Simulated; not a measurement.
{"step": "CH2OH* → CH2* + OH*", "face": "NiSi(010)", "about": "Part of a network of reactions for the thermal atomic layer deposition of NiSi on itself. The slab was cut from the crystal at rev-vdW-DF2's lattice (a = 5.156, b = 3.364, c = 5.600 Å), and is 6.7 Å thick, with its lowest 40% of atoms held and Ni and Si outermost. In rev-vdW-DF2 its surface energy is 16% above that of the lowest face that was tried, (111), at chemical potentials midway between those of the film's equilibria with its two neighbouring solids. In rev-vdW-DF2's tests of this slab with Cl, CO and an adatom, a finer k-mesh than the energies' moved an energy of adsorption by up to 0.01 eV (0.9%), a wider cell (where the site was the same) by 0.05 eV (3.9%), and more held layers by 0.03 eV (2.3%), where the percentages are of those energies' mean size. Large adsorbates in the wide cell also shift the top atoms sideways, by up to 0.5 Å, which those tests don't cover. ", "method": "Plane-wave PAW DFT in our DFT code. rev-vdW-DF2 made the structures and vibrations, from starts that learned potentials proposed, and r²SCAN+rVV10, optB88-vdW and RPBE are single points on those structures. optB88-vdW is close kin to rev-vdW-DF2, so their agreement shows little, and RPBE has no dispersion, so it binds large fragments too weakly. A star marks what is adsorbed. Each fragment is alone in its cell on a clean face, where a film that grows is crowded and rough. Energies are electronic, with no zero-point energy unless they say so. The slab is Ni40Si40, with its lowest 32 atoms held, in a cell of 1.16 nm² by 22.5 Å, with a dipole correction. Its k-mesh is 2×2 shifted for structures and 3×3 shifted for energies, which are extrapolated from a Gaussian smearing of 0.2 eV. Each energy had a search for lower electronic states. rev-vdW-DF2's also tested for a magnet, and the other methods have spin only where it found one. Wavenumbers are with the slab held still, so by the reduced mass the stretch of a bond to one of its atoms is too low, by up to about half where that atom is much the lighter. Reactants and products are each at their lowest found, and apart, from runs that aren't among those timed here. Atoms count as bonded within 1.22 times the sum of their covalent radii plus 0.1 Å, and hollows of different stacking aren't told apart.", "search": "The learned potential PET-MAD began 18 scans and 40 guesses with the bonds half made, and refined the lowest, which it also tried at 24 other places. Another learned potential climbed from 32 copies of the lowest tops. DFT tried 2 of the lowest paths, and a lower one may exist. Moves between sites and conformers are taken to be faster than the step. One calculator jumped between all these structures, which is the likely cause of any warning on its trajectory's energy.", "known_errors": ["Against 15 barriers of small molecules on Ru, Rh, Ir and NiAl, derived from measurements (three are those of functionals that match molecular beams, one of them RPBE), the mean absolute error was 0.41 eV (46% of the mean size) in rev-vdW-DF2, 0.50 (55%) in r²SCAN+rVV10, 0.35 (39%) in optB88-vdW and 0.16 (18%) in RPBE. On average rev-vdW-DF2 put the 7 from the gas 0.56 eV (77%) too low, the 5 splittings on the surface 0.29 eV (31%) too low and the 3 recombinations 0.28 eV (22%) too high. In rev-vdW-DF2, 29 differences between them of over 0.2 eV (0.87 on average) were 58% off, and 86% had the right sign. So rev-vdW-DF2 missed our pass mark (0.2 eV and 25%, with differences under 50% off and 85% right in sign). RPBE met it. Trends between faces are barely tested. No measured case had a halogen, a precursor or a large ligand, or was on Mo or a silicide.", "A random 162 steps were searched again on PET-MAD alone, about three times as hard and from another seed. In rev-vdW-DF2 its top was over 0.1 eV lower (about 14% of a typical barrier) in 24, and that much higher in 11. Only 10 of the lower ones were converged saddles that lead to the products, and those were at most 0.5 eV lower.", "As a test of the program alone, VASP made r²SCAN+rVV10 single points on the same structures for 1099 steps of smaller fragments without spin. Its barriers differed from our DFT code's by a mean 0.004 eV (0.6% of their mean size), and by at most 0.03."], "outcome": "The top is a saddle that was converged on DFT's forces, with a negative curvature along its mode. DFT relaxations from its two sides gave the structures before and after it. Those could stop at 0.05 eV/Å, so either may be a shelf and no true minimum.", "top_above_the_reactants_eV": {"rev-vdW-DF2": 0.48, "r²SCAN+rVV10": 0.5, "optB88-vdW": 0.41, "RPBE": 0.44, "range": "0.09 eV, 20% of their mean size (0.09 eV without RPBE)"}, "reaction_energy_eV": {"rev-vdW-DF2": -1.3, "r²SCAN+rVV10": -1.48, "optB88-vdW": -1.37, "RPBE": -1.41, "range": "0.18 eV, 13% of their mean size (0.18 eV without RPBE)", "signs": "agree"}, "rates": {"about": "By transition-state theory, at kT/h over the highest in free energy of the top and the two sides, with no tunnelling, diffusion or count of equivalent paths. Where two fragments meet, a constant is per site, and is to be multiplied by both coverages. The adsorbate's atoms vibrate harmonically on a rigid slab, with imaginary modes and those under 50 cm⁻¹ raised to that, which understates the entropy of what is loosely bound.", "°C": [200, 300, 400], "forward": {"rev-vdW-DF2_zero_point_change_to_the_top_eV": -0.09, "rev-vdW-DF2_prefactor_over_the_top_at_300_°C_per_s": "1.7e+13", "log10_rate_constant_per_s": {"rev-vdW-DF2": [9.0, 9.8, 10.4], "r²SCAN+rVV10": [8.8, 9.6, 10.2], "optB88-vdW": [9.7, 10.4, 10.9], "RPBE": [9.4, 10.2, 10.7], "range": [0.9, 0.8, 0.7], "range_without_RPBE": [0.9, 0.8, 0.7]}}, "backward": {"rev-vdW-DF2_zero_point_change_to_the_top_eV": -0.01, "rev-vdW-DF2_prefactor_over_the_top_at_300_°C_per_s": "3.8e+12", "log10_rate_constant_per_s": {"rev-vdW-DF2": [-6.4, -3.0, -0.7], "r²SCAN+rVV10": [-8.5, -4.8, -2.2], "optB88-vdW": [-6.4, -3.1, -0.7], "RPBE": [-7.1, -3.7, -1.2], "range": [2.1, 1.8, 1.5], "range_without_RPBE": [2.1, 1.8, 1.5]}}}, "in_rev-vdW-DF2": {"apart": {"CH2OH*": "C to 1 Si; O to 1 Si", "CH2*": "C to 2 Si", "OH*": "O to 1 Si"}, "along_the_path": {"before": {"eV_against_the_top_on_the_structures_mesh": -0.47, "parting_C1–O4_Å": 1.5, "bonded": "C to 1 Si; O to 1 Si"}, "top": {"eV_against_the_top_on_the_structures_mesh": 0.0, "parting_C1–O4_Å": 2.03, "bonded": "C to 1 Si; O to 1 Si"}, "after": {"eV_against_the_top_on_the_structures_mesh": -1.81, "parting_C1–O4_Å": 4.02, "bonded": "C to 2 Si; O to 1 Si"}}, "at_the_top": {"bonds_to_the_slab_Å": {"C1–Si(s)": [1.86], "O4–Si(s)": [1.75]}, "own_bonds_Å": {"C1–H2": 1.1, "C1–H3": 1.09, "O4–H5": 0.99}, "bader_charge_e": -1.17, "bader_charges_e": {"C1": -0.62, "H2": 0.07, "H3": 0.07, "O4": -1.24, "H5": 0.55}, "work_function_eV": {"clean": 5.01, "with_it": 4.71}, "largest_move_of_a_slab_atom_Å": 0.14, "wavenumbers_cm-1": "378i 132 172 203 465 524 566 640 757 887 946 1327 2999 3095 3390", "structure_Å": "C1 0.00 0.00 1.70; H2 -1.00 0.36 1.96; H3 0.64 -0.20 2.56; O4 -0.60 -1.94 1.57; H5 0.23 -2.47 1.62; Si(s) 0.77 0.45 0.07; Si(s) -1.37 -2.06 0.00"}}, "run_times": ["a search for a fragment's poses with the learned potential PET-MAD (85 atoms): 160 s on 16 vCPUs (Intel Xeon).", "a search for a step's saddles with the learned potential PET-MAD (85 atoms): 1,010 s on 16 vCPUs (AMD EPYC).", "rev-vdW-DF2 search for a saddle and its ends in our DFT code, with the learned potential PET-MAD choosing the steps (85 atoms): 1,389 s on 16 vCPUs (Intel Xeon).", "rev-vdW-DF2 relaxation of a slab in our DFT code (80 atoms): 40 s on 16 vCPUs (Intel Xeon).", "rev-vdW-DF2 single point on a slab in our DFT code, with a search for lower electronic states, 3 runs (80 to 85 atoms): 25 to 322 s each on 16 vCPUs (AMD EPYC, Intel Xeon).", "r²SCAN+rVV10 single point on a slab in our DFT code, with a search for lower electronic states, 2 runs (80 to 85 atoms): 137 to 243 s each on 16 vCPUs (AMD EPYC, Intel Xeon).", "optB88-vdW single point on a slab in our DFT code, with a search for lower electronic states, 2 runs (80 to 85 atoms): 48 to 55 s each on 16 vCPUs (AMD EPYC, Intel Xeon).", "RPBE single point on a slab in our DFT code, with a search for lower electronic states, 2 runs (80 to 85 atoms): 28 to 120 s each on 16 vCPUs (AMD EPYC, Intel Xeon).", "searches for saddles and their ends with a learned potential, and not DFT (85 atoms): 29 s on one shared H100.", "rev-vdW-DF2 force constants of an adsorbate by finite differences in our DFT code (85 atoms): 1,113 s on 16 vCPUs (Intel Xeon)."]}